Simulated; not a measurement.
{"formula": "Ni7Pd3", "space_group": "C2/m", "property": "band gap", "method": {"name": "HSE06, without phonons or spin–orbit coupling", "program": "dft", "known_error": "In our tests HSE06 closed several narrow gaps, of up to 0.3 eV, and an optical one of 0.75 eV. A zero can also be false where the real crystal has a lower symmetry."}, "notes": ["The remaining notes are on the crystal's structure and ground state.", "r²SCAN can give a metal moments that are too large, or that the real one lacks, and can choose the wrong order."], "values": {"band_gap_eV": 0.0}, "structure": {"cell": {"a": 13.107, "b": 3.643, "c": 5.135, "beta": 101.85}, "sites": [["Ni", "2a", 0, 0, 0], ["Ni", "4i", 0.1998, 0, 0.5975], ["Ni", "4i", 0.3995, 0, 0.6951], ["Ni", "4i", 0.403, 0, 0.1975], ["Pd", "2c", 0, 0, 0.5], ["Pd", "4i", 0.1962, 0, 0.1059]], "relaxed_in": "r²SCAN", "starting_structure": "a calculated one from the Alexandria database"}, "ground_state": {"method": "r²SCAN", "program": "dft", "energy_above_hull_meV_per_atom": 47, "band_gap_eV": 0.0, "magnetic_order": "ferromagnetic"}, "notes_on_the_results": {"notes": ["Neither spin has a gap at the Fermi level in HSE06."]}, "run_times": {"this_property": ["HSE06 single point with band energies (10 atoms, 144 k-points, bands at 14 k-points, spin-polarised): 25 min on 16 vCPUs (AMD EPYC).", "HSE06 single point, with its SCF unconverged, 2 runs (10 atoms, 144 k-points, spin-polarised): 2.8 to 3.5 min each on 16 vCPUs (AMD EPYC).", "Together these used 8.3 vCPU-hours."]}}